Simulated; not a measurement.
{"step": "cyclo[C(CH3)(SiCl2)CHCHCHCH]* → cyclo[C(CH3)(SiCl)CHCHCHCH]* + Cl*", "face": "ScSi(010)", "about": "Part of a network of reactions for the thermal atomic layer deposition of ScSi on itself. The slab was cut from the crystal at rev-vdW-DF2's lattice (a = 3.975, b = 9.870, c = 3.658 Å), and is 7.6 Å thick, with its lowest 50% of atoms held and Sc and Si outermost. In rev-vdW-DF2 it had the lowest surface energy of 26 endings of 9 low-index faces that aren't polar, each in its smallest cell, at chemical potentials midway between those of the film's equilibria with its two neighbouring solids. In rev-vdW-DF2's tests of this slab with Cl, CO and an adatom, a finer k-mesh than the energies' moved an energy of adsorption by up to 0.01 eV (0.6%), a wider cell (where the site was the same) by 0.007 eV (0.3%), and more held layers by 0.02 eV (1.1%), where the percentages are of those energies' mean size. Its low work function can bring the program's warning of density in the vacuum, but 7.5 Å more vacuum moved the energies of HN(CH₃)₂, CH₃ and Br by at most 0.001 eV (0.1% of their binding).", "method": "Plane-wave PAW DFT in our DFT code. rev-vdW-DF2 made the structures and vibrations, from starts that learned potentials proposed, and r²SCAN+rVV10, optB88-vdW and RPBE are single points on those structures. optB88-vdW is close kin to rev-vdW-DF2, so their agreement shows little, and RPBE has no dispersion, so it binds large fragments too weakly. A star marks what is adsorbed. Each fragment is alone in its cell on a clean face, where a film that grows is crowded and rough. Energies are electronic, with no zero-point energy unless they say so. The slab is Sc32Si32, with its lowest 32 atoms held, in a cell of 1.16 nm² by 27.5 Å, with a dipole correction. Its k-mesh is 2×2 shifted for structures and 3×3 for energies, which are extrapolated from a Gaussian smearing of 0.2 eV. Each energy had a search for lower electronic states. rev-vdW-DF2's also tested for a magnet, and the other methods have spin only where it found one. Wavenumbers are with the slab held still, so by the reduced mass the stretch of a bond to one of its atoms is too low, by up to about half where that atom is much the lighter. Reactants and products are each at their lowest found, and apart, from runs that aren't among those timed here. Atoms count as bonded within 1.22 times the sum of their covalent radii plus 0.1 Å, and hollows of different stacking aren't told apart.", "search": "The learned potential PET-MAD began 18 scans and 40 guesses with the bonds half made, and refined the lowest, which it also tried at 24 other places. Another learned potential climbed from 32 copies of the lowest tops. A second search began from a low pose of cyclo[C(CH3)(SiCl2)CHCHCHCH]* that DFT had relaxed, and DFT also tried pulling that apart. DFT tried 3 of the lowest paths, and a lower one may exist. Moves between sites and conformers are taken to be faster than the step. One calculator jumped between all these structures, which is the likely cause of any warning on its trajectory's energy.", "known_errors": ["Against 15 barriers of small molecules on Ru, Rh, Ir and NiAl, derived from measurements (three are those of functionals that match molecular beams, one of them RPBE), the mean absolute error was 0.41 eV (46% of the mean size) in rev-vdW-DF2, 0.50 (55%) in r²SCAN+rVV10, 0.35 (39%) in optB88-vdW and 0.16 (18%) in RPBE. On average rev-vdW-DF2 put the 7 from the gas 0.56 eV (77%) too low, the 5 splittings on the surface 0.29 eV (31%) too low and the 3 recombinations 0.28 eV (22%) too high. In rev-vdW-DF2, 29 differences between them of over 0.2 eV (0.87 on average) were 58% off, and 86% had the right sign. So rev-vdW-DF2 missed our pass mark (0.2 eV and 25%, with differences under 50% off and 85% right in sign). RPBE met it. Trends between faces are barely tested. No measured case had a halogen, a precursor or a large ligand, or was on Mo or a silicide.", "A random 162 steps were searched again on PET-MAD alone, about three times as hard and from another seed. In rev-vdW-DF2 its top was over 0.1 eV lower (about 14% of a typical barrier) in 24, and that much higher in 11. Only 10 of the lower ones were converged saddles that lead to the products, and those were at most 0.5 eV lower.", "As a test of the program alone, VASP made r²SCAN+rVV10 single points on the same structures for 1099 steps of smaller fragments without spin. Its barriers differed from our DFT code's by a mean 0.004 eV (0.6% of their mean size), and by at most 0.03."], "outcome": "The top is a saddle that was converged on DFT's forces, with a negative curvature along its mode. DFT relaxations from its two sides gave the structures before and after it. Those could stop at 0.05 eV/Å, so either may be a shelf and no true minimum. The saddle's mode hardly changes the reacting Si–Cl distance, so it's mainly another motion, such as a turn, a slide or an approach to the slab.", "top_above_the_reactants_eV": {"rev-vdW-DF2": 0.02, "r²SCAN+rVV10": 0.04, "optB88-vdW": 0.04, "RPBE": 0.05, "range": "0.03 eV, of values near zero (0.02 eV without RPBE)"}, "reaction_energy_eV": {"rev-vdW-DF2": 0.18, "r²SCAN+rVV10": 0.18, "optB88-vdW": 0.2, "RPBE": 0.36, "range": "0.18 eV, 78% of their mean size (0.02 eV without RPBE)", "signs": "agree"}, "rates": {"about": "By transition-state theory, at kT/h over the highest in free energy of the top and the two sides, with no tunnelling, diffusion or count of equivalent paths. Where two fragments meet, a constant is per site, and is to be multiplied by both coverages. The adsorbate's atoms vibrate harmonically on a rigid slab, with imaginary modes and those under 50 cm⁻¹ raised to that, which understates the entropy of what is loosely bound.", "°C": [200, 300, 400], "forward": {"rev-vdW-DF2_zero_point_change_to_the_top_eV": -0.01, "rev-vdW-DF2_prefactor_over_the_top_at_300_°C_per_s": "2.3e+12", "log10_rate_constant_per_s": {"rev-vdW-DF2": [11.4, 11.7, 11.8], "r²SCAN+rVV10": [11.4, 11.7, 11.9], "optB88-vdW": [11.2, 11.5, 11.7], "RPBE": [9.5, 10.1, 10.5], "range": [1.9, 1.6, 1.4], "range_without_RPBE": [0.2, 0.2, 0.2]}}, "backward": "In every method its free energy only falls, so it's at the theory's ceiling of kT/h, about 1e13 per s."}, "in_rev-vdW-DF2": {"apart": {"cyclo[C(CH3)(SiCl2)CHCHCHCH]*": "Si to 2 Sc; Cl to 1 Sc; C to 1 Sc (×2)", "cyclo[C(CH3)(SiCl)CHCHCHCH]*": "Si to 2 Sc and 1 Si; Cl to 1 Sc; C to 1 Sc; H to 1 Sc; C to 2 Sc", "Cl*": "Cl to 2 Sc"}, "along_the_path": {"before": {"eV_against_the_top_on_the_structures_mesh": -0.02, "parting_Si6–Cl7_Å": 2.31, "bonded": "Si to 2 Sc; Cl to 1 Sc; C to 1 Sc (×2)"}, "top": {"eV_against_the_top_on_the_structures_mesh": 0.0, "parting_Si6–Cl7_Å": 2.32, "bonded": "Si to 2 Sc; Cl to 1 Sc; C to 1 Sc (×2)"}, "after": {"eV_against_the_top_on_the_structures_mesh": -2.21, "parting_Si6–Cl7_Å": 4.17, "bonded": "Si to 2 Sc and 1 Si; Cl to 2 Sc (×2); C to 1 Sc (×2)"}}, "at_the_top": {"bonds_to_the_slab_Å": {"Si6–Sc(s)": [2.67, 3.11], "Cl7–Sc(s)": [2.57], "C11–Sc(s)": [2.69], "C13–Sc(s)": [2.62]}, "own_bonds_Å": {"C1–C5": 1.55, "C5–Si6": 1.95, "Si6–Cl7": 2.32, "Si6–Cl8": 2.2, "C5–C9": 1.5, "C9–C11": 1.38, "C11–C13": 1.46, "C5–C15": 1.5, "C13–C15": 1.38}, "bader_charge_e": -1.12, "bader_charges_e": {"C1": 0.03, "C5": -0.55, "Si6": 1.26, "Cl7": -0.74, "Cl8": -0.75, "C9": -0.14, "C11": -0.14, "C13": -0.16, "C15": -0.12}, "work_function_eV": {"clean": 2.93, "with_it": 3.49}, "d_band_centre_of_the_bonded_atoms_when_clean_eV": 1.38, "largest_move_of_a_slab_atom_Å": 0.12, "wavenumbers_cm-1": "48i 41 53 62 74 110 116 143 159 189 190 225 249 269 296 337 373 417 553 572 682 706 792 794 831 848 854 940 978 999 1044 1046 1103 1151 1248 1334 1352 1412 1437 1442 1471 2942 3010 3032 3040 3066 3098 3104", "structure_Å": "C1 0.00 0.00 4.71; H2 -0.07 -1.07 4.95; H3 -0.80 0.53 5.24; H4 0.97 0.37 5.06; C5 -0.17 0.23 3.18; Si6 1.23 -0.67 2.17; Cl7 0.47 -2.81 2.68; Cl8 2.99 -0.50 3.47; C9 -0.13 1.70 2.86; H10 0.73 2.33 3.09; C11 -1.38 2.13 2.50; H12 -1.69 3.17 2.35; C13 -2.28 0.98 2.47; H14 -3.36 1.05 2.31; C15 -1.56 -0.15 2.78; H16 -1.97 -1.15 2.94; Sc(s) 2.74 -0.15 0.03; Sc(s) 0.29 -2.82 0.12; Sc(s) -0.21 2.52 0.11; Sc(s) -2.61 -0.10 0.10"}}, "notes": ["Past the top further bonds part, to give cyclo[C(CH3)(Si)CHCHCHCH]* + 2 Cl*, so the path doesn't end at the equation's products, and any backward rate follows only from detailed balance.", "In rev-vdW-DF2, r²SCAN+rVV10, optB88-vdW, RPBE the top lies below the reactants or the products, so the barrier is only the rise to the higher of those."], "run_times": ["a search for a fragment's poses with the learned potential PET-MAD (80 atoms): 1,009 s on 16 vCPUs (Intel Xeon).", "a search for a step's saddles with the learned potential PET-MAD, 2 runs (80 atoms): 1,112 to 1,176 s each on 16 vCPUs (AMD EPYC, Intel Xeon).", "rev-vdW-DF2 search for a saddle and its ends in our DFT code, with the learned potential PET-MAD choosing the steps, 3 runs (80 atoms): 152 to 1,114 s each on 16 vCPUs (AMD EPYC, Intel Xeon).", "rev-vdW-DF2 relaxation of a slab in our DFT code (64 atoms): 66 s on 16 vCPUs (Intel Xeon).", "rev-vdW-DF2 single point on a slab in our DFT code, with a search for lower electronic states, 3 runs (64 to 80 atoms): 44 to 457 s each on 16 vCPUs (AMD EPYC, Intel Xeon).", "r²SCAN+rVV10 single point on a slab in our DFT code, with a search for lower electronic states, 2 runs (64 to 80 atoms): 178 to 309 s each on 16 vCPUs (AMD EPYC, Intel Xeon).", "optB88-vdW single point on a slab in our DFT code, with a search for lower electronic states, 2 runs (64 to 80 atoms): 57 to 76 s each on 16 vCPUs (AMD EPYC, Intel Xeon).", "RPBE single point on a slab in our DFT code, with a search for lower electronic states, 2 runs (64 to 80 atoms): 38 to 162 s each on 16 vCPUs (AMD EPYC, Intel Xeon).", "searches for saddles and their ends with a learned potential, and not DFT (80 atoms): 22 s on one shared H100.", "rev-vdW-DF2 force constants of an adsorbate by finite differences in our DFT code, 3 runs (80 atoms): 421 to 863 s each on 16 vCPUs (AMD EPYC, Intel Xeon)."]}